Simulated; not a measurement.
{"formula": "Y3Si2O6Cl5", "space_group": "C2/m", "property": "electric field gradients and quadrupole couplings", "method": {"name": "r²SCAN", "program": "dft", "known_error": "In our tests on 74 crystals, 83 quadrupole couplings of various elements lay typically 10% from the measured ones, and within 25% four times in five, though small ones can be far off."}, "notes": ["The gradients are for atoms at rest. Vzz is the tensor's principal value of largest size. A coupling is the size of eQVzz/h, for the isotope's tabulated quadrupole moment Q (Stone, IAEA, INDC(NDS)-0833, 2021). A site's number counts its element's sites in the structure's order.", "The remaining notes are on the crystal's structure and ground state.", "The gap in r²SCAN is typically 20 to 30% too narrow, by our tests."], "structure": {"cell": {"a": 10.576, "b": 10.384, "c": 11.619, "beta": 103.26}, "sites": [["Y", "4e", 0.25, 0.25, 0], ["Y", "8j", 0.1671, 0.2487, 0.67], ["Si", "8j", 0.0364, 0.1452, 0.1444], ["O", "4g", 0, 0.1399, 0], ["O", "4i", 0.0483, 0, 0.1956], ["O", "8j", 0.0874, 0.2194, 0.8284], ["O", "8j", 0.1744, 0.2183, 0.1716], ["Cl", "4i", 0.2218, 0, 0.6656], ["Cl", "4i", 0.3131, 0, 0.003], ["Cl", "4i", 0.3773, 0, 0.3578], ["Cl", "8j", 0.1055, 0.2201, 0.4205]], "relaxed_in": "r²SCAN", "starting_structure": "a measured one from the Crystallography Open Database"}, "values": {"sites": {"Y1": {"Vzz_1e21_V_per_m2": -13.3, "asymmetry": 0.13}, "Y2": {"Vzz_1e21_V_per_m2": -6.09, "asymmetry": 0.19}, "Si": {"Vzz_1e21_V_per_m2": 3.75, "asymmetry": 0.62}, "O1": {"Vzz_1e21_V_per_m2": 8.02, "asymmetry": 0.26, "isotope": "17O", "quadrupole_coupling_size_MHz": 4.96, "highest_NQR_line_MHz": 1.47}, "O2": {"Vzz_1e21_V_per_m2": 8.99, "asymmetry": 0.29, "isotope": "17O", "quadrupole_coupling_size_MHz": 5.57, "highest_NQR_line_MHz": 1.64}, "O3": {"Vzz_1e21_V_per_m2": 4.2, "asymmetry": 0.39, "isotope": "17O", "quadrupole_coupling_size_MHz": 2.6, "highest_NQR_line_MHz": 0.759}, "O4": {"Vzz_1e21_V_per_m2": 4.23, "asymmetry": 0.41, "isotope": "17O", "quadrupole_coupling_size_MHz": 2.62, "highest_NQR_line_MHz": 0.762}, "Cl1": {"Vzz_1e21_V_per_m2": 7.79, "asymmetry": 0.31, "Vzz_axis": "along b", "isotope": "35Cl", "quadrupole_coupling_size_MHz": 15.4, "highest_NQR_line_MHz": 7.82}, "Cl2": {"Vzz_1e21_V_per_m2": 7.86, "asymmetry": 0.49, "Vzz_axis": "along b", "isotope": "35Cl", "quadrupole_coupling_size_MHz": 15.5, "highest_NQR_line_MHz": 8.07}, "Cl3": {"Vzz_1e21_V_per_m2": 8.06, "asymmetry": 0.11, "Vzz_axis": "along b (towards a neighbouring Y)", "isotope": "35Cl", "quadrupole_coupling_size_MHz": 15.9, "highest_NQR_line_MHz": 7.97}, "Cl4": {"Vzz_1e21_V_per_m2": -5.9, "asymmetry": 0.33, "Vzz_axis": "at 90° to its shortest bond (to Y)", "isotope": "35Cl", "quadrupole_coupling_size_MHz": 11.7, "highest_NQR_line_MHz": 5.93}}}, "ground_state": {"method": "r²SCAN", "program": "dft", "energy_above_hull_meV_per_atom": 2, "magnetic_order": "none"}, "notes_on_the_results": {"notes": ["By Löwdin's projections, Cl1's p orbital along the axis of Vzz holds 1.74 electrons, and the two across it 1.88 each on average; Cl2's p orbital along the axis of Vzz holds 1.75 electrons, and the two across it 1.88 each on average; Cl3's p orbital along the axis of Vzz holds 1.75 electrons, and the two across it 1.88 each on average. These counts move charge from anions to cations, so they compare only between sites with like neighbours, and to about 0.03 electron. In our tests an imbalance of under 0.2 electron followed the gradient poorly."]}, "run_times": {"this_property": ["r²SCAN single point with electric field gradients (32 atoms, 72 k-points): 16 s on 16 vCPUs (AMD EPYC).", "r²SCAN single point (32 atoms, 72 k-points): 23 s on 16 vCPUs (AMD EPYC).", "Together these used 10 vCPU-minutes."]}}